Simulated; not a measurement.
{"material": "amorphous Al₀.₉Tm₀.₁O₁.₅ on GaN", "family": "amorphous insulators on GaN and silicon carbide", "design": {"channel": "GaN", "host": "Al", "guest": "Tm", "share": 0.1, "nitrogen": 0}, "what": "one periodic stack of amorphous Al₀.₉Tm₀.₁O₁.₅ and GaN(0001), with two interfaces", "formula": "Al45Ga120Tm5H18N120O84", "method": "Quenched from the melt with the learned potential PET-MAD, and partly relaxed in r²SCAN (our DFT code) with the channel's inner planes held. The barriers use this stack's line-up, HSE06 edges for the channel, and dielectric-dependent PBE0 edges for the vibrating glass. The channel is two mirrored halves, whose backs are capped with hydrogen and face each other across a gap.", "check_against_measurements": {"summary": "Barriers for holes were compared with 18 photoemission values from three groups, mostly of simple oxides on GaN. A change of insulator within one group's values was 0.63 eV off, against 1.03 eV for predicting no change, but among the metal oxides alone it was hardly better than predicting no change. Barriers for electrons failed the same check (1.6 eV off, no better than no change), and oxynitrides, the interface's own dipole and the other properties are unchecked.", "properties": {"barrier for holes": {"bar": "missed, with an error in a change of 0.63 eV, where 0.5 was allowed and predicting no change gives 1.03", "least_change_taken_as_resolved": "0.65 eV"}}, "failed": {"barrier for electrons": "an error in a change of 1.63 eV, against a bar of 0.50 and 1.60 for predicting no change"}}, "known_limit": "Against 12 measured cases on GaN and SiC, ten of this method's conduction edges were within about 0.8 eV, as often high as low. MgO's was about 3 eV too low, and that of an oxide of Al and Ti 1.5 eV too high. So a change in the barrier for electrons between insulators was no better than predicting none. Where our DFT code holds a lanthanide's 4f shell in the core, it uses pslibrary's PAW files with an added f projector. That projector was set by agreement with VASP, so a repeat in VASP isn't wholly independent.", "caveats": ["The learned potential treated Tm as Lu. DFT has Tm with its 4f shell in the core, so the edges leave out any 4f levels.", "By our own rule, a cell is partly crystallised if its cations' strongest Bragg peak is over half a perfect crystal's. Glassy ones have 0.15 to 0.4 of it, and some lie between.", "The hybrid's gaps of these glasses can miss those of real films by about 2 eV either way. Silica's is 9.9 eV against a measured 8.9 (Afanas'ev and Stesmans, 2000), and MgO's barriers on GaN are 2.3 eV for holes and 0.1 for electrons, against a measured 1.2 and 2.8 (Supardan and colleagues, 2019)."], "against_photoemission": "This very pair wasn't compared. In the check's Al₂O₃ on GaN, the insulator's conduction edge over the channel's valence edge is 0.13 eV above the median of 3 series of measurements (whose values span 0.8 eV), and the barrier for holes is within 0.1 eV of the median of 2 series of measurements (whose values span 0.8 eV). This design may miss by another amount.", "quench_ps": 13.8, "partly_crystallised": false, "strongest_bragg_peak_of_the_cations": 0.261, "barriers_ev": {"electrons": 3.242, "holes": 0.577}, "r2scan_gap_at_one_k_point_ev": 1.254, "largest_force_left_ev_angstrom": 0.036, "structure_from_learned_potential": {"lattice_angstrom": [[9.567, 5.524, 0.0], [-9.567, 5.524, 0.0], [0.0, 0.0, 46.889]], "sites_fractional": [["Ga", 0.0054, 0.5173, 0.5997], ["Ga", 0.1787, 0.8421, 0.5967], ["Ga", 0.0063, 0.0062, 0.596], ["Ga", 0.1703, 0.3405, 0.5986], ["Ga", 0.3384, 0.6678, 0.6014], ["Ga", 0.337, 0.1734, 0.5962], ["Ga", 0.5059, 0.5065, 0.5985], ["Ga", 0.6743, 0.8334, 0.5967], ["Ga", 0.507, 0.0085, 0.5969], ["Ga", 0.6773, 0.3411, 0.598], ["Ga", 0.836, 0.6686, 0.5952], ["Ga", 0.8367, 0.1694, 0.5971], ["N", 0.176, 0.6728, 0.5851], ["N", 0.341, 0.0087, 0.5832], ["N", 0.1712, 0.1746, 0.5835], ["N", 0.3376, 0.5033, 0.5849], ["N", 0.5048, 0.837, 0.5867], ["N", 0.5078, 0.3393, 0.5858], ["N", 0.6691, 0.6681, 0.5825], ["N", 0.8382, 0.0047, 0.5835], ["N", 0.6734, 0.1728, 0.5837], ["N", 0.84, 0.5037, 0.5829], ["N", 0.0074, 0.8385, 0.585], ["N", 0.0024, 0.3433, 0.587], ["Ga", 0.168, 0.6666, 0.5433], ["Ga", 0.3343, 0.0011, 0.5421], ["Ga", 0.1673, 0.1682, 0.5423], ["Ga", 0.334, 0.5007, 0.5434], ["Ga", 0.4998, 0.8329, 0.5437], ["Ga", 0.5017, 0.3349, 0.5432], ["Ga", 0.6663, 0.6663, 0.5419], ["Ga", 0.8336, 0.0005, 0.5422], ["Ga", 0.6676, 0.1677, 0.5425], ["Ga", 0.8344, 0.4997, 0.5422], ["Ga", 0.0011, 0.8339, 0.5427], ["Ga", 0.0005, 0.3353, 0.5438], ["N", 0.0, 0.5, 0.5293], ["N", 0.1667, 0.8333, 0.5293], ["N", 0.0, 0.0, 0.5293], ["N", 0.1667, 0.3333, 0.5293], ["N", 0.3333, 0.6667, 0.5293], ["N", 0.3333, 0.1667, 0.5293], ["N", 0.5, 0.5, 0.5293], ["N", 0.6667, 0.8333, 0.5293], ["N", 0.5, 0.0, 0.5293], ["N", 0.6667, 0.3333, 0.5293], ["N", 0.8333, 0.6667, 0.5293], ["N", 0.8333, 0.1667, 0.5293], ["Ga", 0.0, 0.5, 0.4876], ["Ga", 0.1667, 0.8333, 0.4876], ["Ga", 0.0, 0.0, 0.4876], ["Ga", 0.1667, 0.3333, 0.4876], ["Ga", 0.3333, 0.6667, 0.4876], ["Ga", 0.3333, 0.1667, 0.4876], ["Ga", 0.5, 0.5, 0.4876], ["Ga", 0.6667, 0.8333, 0.4876], ["Ga", 0.5, 0.0, 0.4876], ["Ga", 0.6667, 0.3333, 0.4876], ["Ga", 0.8333, 0.6667, 0.4876], ["Ga", 0.8333, 0.1667, 0.4876], ["N", 0.1667, 0.6667, 0.4739], ["N", 0.3333, 1.0, 0.4739], ["N", 0.1667, 0.1667, 0.4739], ["N", 0.3333, 0.5, 0.4739], ["N", 0.5, 0.8333, 0.4739], ["N", 0.5, 0.3333, 0.4739], ["N", 0.6667, 0.6667, 0.4739], ["N", 0.8333, 1.0, 0.4739], ["N", 0.6667, 0.1667, 0.4739], ["N", 0.8333, 0.5, 0.4739], ["N", 0.0, 0.8333, 0.4739], ["N", 1.0, 0.3333, 0.4739], ["Ga", 0.1667, 0.6667, 0.4322], ["Ga", 0.3333, 1.0, 0.4322], ["Ga", 0.1667, 0.1667, 0.4322], ["Ga", 0.3333, 0.5, 0.4322], ["Ga", 0.5, 0.8333, 0.4322], ["Ga", 0.5, 0.3333, 0.4322], ["Ga", 0.6667, 0.6667, 0.4322], ["Ga", 0.8333, 1.0, 0.4322], ["Ga", 0.6667, 0.1667, 0.4322], ["Ga", 0.8333, 0.5, 0.4322], ["Ga", 0.0, 0.8333, 0.4322], ["Ga", 1.0, 0.3333, 0.4322], ["N", 0.0, 0.5, 0.4186], ["N", 0.1667, 0.8333, 0.4186], ["N", 0.0, 0.0, 0.4186], ["N", 0.1667, 0.3333, 0.4186], ["N", 0.3333, 0.6667, 0.4186], ["N", 0.3333, 0.1667, 0.4186], ["N", 0.5, 0.5, 0.4186], ["N", 0.6667, 0.8333, 0.4186], ["N", 0.5, 0.0, 0.4186], ["N", 0.6667, 0.3333, 0.4186], ["N", 0.8333, 0.6667, 0.4186], ["N", 0.8333, 0.1667, 0.4186], ["Ga", 0.0, 0.5, 0.3768], ["Ga", 0.1667, 0.8333, 0.3768], ["Ga", 0.0, 0.0, 0.3768], ["Ga", 0.1667, 0.3333, 0.3768], ["Ga", 0.3333, 0.6667, 0.3768], ["Ga", 0.3333, 0.1667, 0.3768], ["Ga", 0.5, 0.5, 0.3768], ["Ga", 0.6667, 0.8333, 0.3768], ["Ga", 0.5, 0.0, 0.3768], ["Ga", 0.6667, 0.3333, 0.3768], ["Ga", 0.8333, 0.6667, 0.3768], ["Ga", 0.8333, 0.1667, 0.3768], ["N", 0.1667, 0.6667, 0.3632], ["N", 0.3333, 1.0, 0.3632], ["N", 0.1667, 0.1667, 0.3632], ["N", 0.3333, 0.5, 0.3632], ["N", 0.5, 0.8333, 0.3632], ["N", 0.5, 0.3333, 0.3632], ["N", 0.6667, 0.6667, 0.3632], ["N", 0.8333, 1.0, 0.3632], ["N", 0.6667, 0.1667, 0.3632], ["N", 0.8333, 0.5, 0.3632], ["N", 0.0, 0.8333, 0.3632], ["N", 1.0, 0.3333, 0.3632], ["H", 0.3333, 1.0, 0.3414], ["H", 0.1667, 0.1667, 0.3414], ["H", 0.3333, 0.5, 0.3414], ["H", 0.5, 0.8333, 0.3414], ["H", 0.6667, 0.6667, 0.3414], ["H", 0.6667, 0.1667, 0.3414], ["H", 0.8333, 0.5, 0.3414], ["H", 0.0, 0.8333, 0.3414], ["H", 1.0, 0.3333, 0.3414], ["Ga", 0.9993, 0.4975, 0.001], ["Ga", 0.167, 0.8268, 0.9985], ["Ga", 0.9994, 0.0011, 0.0004], ["Ga", 0.1676, 0.3302, 0.0004], ["Ga", 0.3269, 0.6565, 0.9989], ["Ga", 0.3288, 0.1574, 0.0042], ["Ga", 0.4968, 0.4969, 0.0007], ["Ga", 0.6684, 0.8291, 0.9997], ["Ga", 0.492, 0.9928, 0.0005], ["Ga", 0.6644, 0.3257, 0.0018], ["Ga", 0.8292, 0.6586, 0.0006], ["Ga", 0.8276, 0.157, 0.0007], ["N", 0.1641, 0.663, 0.0142], ["N", 0.3282, 0.9887, 0.0155], ["N", 0.1635, 0.1637, 0.0156], ["N", 0.3319, 0.4959, 0.0146], ["N", 0.4979, 0.8264, 0.0115], ["N", 0.4986, 0.3295, 0.0132], ["N", 0.6653, 0.6623, 0.0141], ["N", 0.8308, 0.9942, 0.0146], ["N", 0.6618, 0.1585, 0.0144], ["N", 0.8309, 0.494, 0.0145], ["N", 0.9989, 0.8294, 0.011], ["N", 0.9963, 0.3275, 0.0121], ["Ga", 0.167, 0.667, 0.0554], ["Ga", 0.3326, 0.9975, 0.0563], ["Ga", 0.1657, 0.1665, 0.0563], ["Ga", 0.3331, 0.4998, 0.0556], ["Ga", 0.4997, 0.8321, 0.0545], ["Ga", 0.5001, 0.3336, 0.0556], ["Ga", 0.6666, 0.6665, 0.0555], ["Ga", 0.833, 0.9991, 0.0558], ["Ga", 0.666, 0.1653, 0.0558], ["Ga", 0.8334, 0.4996, 0.0559], ["Ga", 0.0008, 0.8333, 0.0546], ["Ga", 0.9998, 0.3326, 0.055], ["N", 0.0, 0.5, 0.069], ["N", 0.1667, 0.8333, 0.069], ["N", 0.0, 0.0, 0.069], ["N", 0.1667, 0.3333, 0.069], ["N", 0.3333, 0.6667, 0.069], ["N", 0.3333, 0.1667, 0.069], ["N", 0.5, 0.5, 0.069], ["N", 0.6667, 0.8333, 0.069], ["N", 0.5, 0.0, 0.069], ["N", 0.6667, 0.3333, 0.069], ["N", 0.8333, 0.6667, 0.069], ["N", 0.8333, 0.1667, 0.069], ["Ga", 0.0, 0.5, 0.1108], ["Ga", 0.1667, 0.8333, 0.1108], ["Ga", 0.0, 0.0, 0.1108], ["Ga", 0.1667, 0.3333, 0.1108], ["Ga", 0.3333, 0.6667, 0.1108], ["Ga", 0.3333, 0.1667, 0.1108], ["Ga", 0.5, 0.5, 0.1108], ["Ga", 0.6667, 0.8333, 0.1108], ["Ga", 0.5, 0.0, 0.1108], ["Ga", 0.6667, 0.3333, 0.1108], ["Ga", 0.8333, 0.6667, 0.1108], ["Ga", 0.8333, 0.1667, 0.1108], ["N", 0.1667, 0.6667, 0.1244], ["N", 0.3333, 1.0, 0.1244], ["N", 0.1667, 0.1667, 0.1244], ["N", 0.3333, 0.5, 0.1244], ["N", 0.5, 0.8333, 0.1244], ["N", 0.5, 0.3333, 0.1244], ["N", 0.6667, 0.6667, 0.1244], ["N", 0.8333, 1.0, 0.1244], ["N", 0.6667, 0.1667, 0.1244], ["N", 0.8333, 0.5, 0.1244], ["N", 0.0, 0.8333, 0.1244], ["N", 1.0, 0.3333, 0.1244], ["Ga", 0.1667, 0.6667, 0.1662], ["Ga", 0.3333, 1.0, 0.1662], ["Ga", 0.1667, 0.1667, 0.1662], ["Ga", 0.3333, 0.5, 0.1662], ["Ga", 0.5, 0.8333, 0.1662], ["Ga", 0.5, 0.3333, 0.1662], ["Ga", 0.6667, 0.6667, 0.1662], ["Ga", 0.8333, 1.0, 0.1662], ["Ga", 0.6667, 0.1667, 0.1662], ["Ga", 0.8333, 0.5, 0.1662], ["Ga", 0.0, 0.8333, 0.1662], ["Ga", 1.0, 0.3333, 0.1662], ["N", 0.0, 0.5, 0.1798], ["N", 0.1667, 0.8333, 0.1798], ["N", 0.0, 0.0, 0.1798], ["N", 0.1667, 0.3333, 0.1798], ["N", 0.3333, 0.6667, 0.1798], ["N", 0.3333, 0.1667, 0.1798], ["N", 0.5, 0.5, 0.1798], ["N", 0.6667, 0.8333, 0.1798], ["N", 0.5, 0.0, 0.1798], ["N", 0.6667, 0.3333, 0.1798], ["N", 0.8333, 0.6667, 0.1798], ["N", 0.8333, 0.1667, 0.1798], ["Ga", 0.0, 0.5, 0.2216], ["Ga", 0.1667, 0.8333, 0.2216], ["Ga", 0.0, 0.0, 0.2216], ["Ga", 0.1667, 0.3333, 0.2216], ["Ga", 0.3333, 0.6667, 0.2216], ["Ga", 0.3333, 0.1667, 0.2216], ["Ga", 0.5, 0.5, 0.2216], ["Ga", 0.6667, 0.8333, 0.2216], ["Ga", 0.5, 0.0, 0.2216], ["Ga", 0.6667, 0.3333, 0.2216], ["Ga", 0.8333, 0.6667, 0.2216], ["Ga", 0.8333, 0.1667, 0.2216], ["N", 0.1667, 0.6667, 0.2352], ["N", 0.3333, 1.0, 0.2352], ["N", 0.1667, 0.1667, 0.2352], ["N", 0.3333, 0.5, 0.2352], ["N", 0.5, 0.8333, 0.2352], ["N", 0.5, 0.3333, 0.2352], ["N", 0.6667, 0.6667, 0.2352], ["N", 0.8333, 1.0, 0.2352], ["N", 0.6667, 0.1667, 0.2352], ["N", 0.8333, 0.5, 0.2352], ["N", 0.0, 0.8333, 0.2352], ["N", 1.0, 0.3333, 0.2352], ["H", 0.3333, 1.0, 0.257], ["H", 0.1667, 0.1667, 0.257], ["H", 0.3333, 0.5, 0.257], ["H", 0.5, 0.8333, 0.257], ["H", 0.6667, 0.6667, 0.257], ["H", 0.6667, 0.1667, 0.257], ["H", 0.8333, 0.5, 0.257], ["H", 0.0, 0.8333, 0.257], ["H", 1.0, 0.3333, 0.257], ["O", 0.5784, 0.2198, 0.8699], ["O", 0.1971, 0.3191, 0.9622], ["O", 0.2696, 0.8836, 0.7332], ["O", 0.194, 0.8104, 0.9574], ["O", 0.9277, 0.0644, 0.7568], ["O", 0.7975, 0.1223, 0.6372], ["O", 0.727, 0.839, 0.8544], ["Al", 0.6965, 0.66, 0.6541], ["Al", 0.2155, 0.6136, 0.8319], ["O", 0.2549, 0.5074, 0.8116], ["Al", 0.2977, 0.985, 0.9432], ["O", 0.6622, 0.1414, 0.912], ["Al", 0.822, 0.4785, 0.9476], ["O", 0.2254, 0.254, 0.8048], ["O", 0.1773, 0.6824, 0.6852], ["O", 0.8085, 0.6253, 0.6325], ["Al", 0.2522, 0.5524, 0.8883], ["O", 0.2429, 0.7711, 0.8143], ["O", 0.332, 0.6874, 0.8615], ["Al", 0.157, 0.355, 0.7925], ["Al", 0.2767, 0.1334, 0.7944], ["Al", 0.8727, 0.8867, 0.7535], ["Al", 0.17, 0.1797, 0.6506], ["Al", 0.6401, 0.3714, 0.8094], ["O", 0.5161, 0.0636, 0.6352], ["Tm", 0.1234, 0.4698, 0.6693], ["O", 0.7105, 0.0731, 0.7868], ["Al", 0.5841, 0.1173, 0.7742], ["O", 0.6143, 0.2947, 0.7762], ["O", 0.0714, 0.3383, 0.7037], ["O", 0.3185, 0.477, 0.6861], ["O", 0.5945, 0.6976, 0.68], ["O", 0.8462, 0.9566, 0.6847], ["O", 0.2293, 0.8679, 0.6353], ["Al", 0.7599, 0.9855, 0.8762], ["Al", 0.8337, 0.9952, 0.9441], ["Al", 0.1557, 0.6371, 0.9443], ["Al", 0.149, 0.8633, 0.8105], ["Al", 0.7289, 0.2908, 0.8904], ["O", 0.7229, 0.3421, 0.6369], ["O", 0.5751, 0.9118, 0.8814], ["O", 0.7866, 0.6077, 0.9616], ["Tm", 0.2556, 0.319, 0.7184], ["O", 0.8645, 0.5836, 0.8676], ["O", 0.1627, 0.0204, 0.9225], ["Al", 0.0145, 0.9595, 0.6931], ["Al", 0.3022, 0.1478, 0.9021], ["O", 0.5048, 0.5856, 0.8543], ["Al", 0.5214, 0.2814, 0.7429], ["O", 0.3631, 0.5554, 0.9133], ["O", 0.2759, 0.6071, 0.9621], ["O", 0.5256, 0.5395, 0.6373], ["O", 0.1393, 0.9527, 0.7805], ["Al", 0.3437, 0.4428, 0.9399], ["Al", 0.1965, 0.9798, 0.7453], ["Al", 0.05, 0.4027, 0.7358], ["O", 0.8678, 0.2849, 0.7425], ["O", 0.032, 0.9328, 0.7291], ["O", 0.9955, 0.0469, 0.962], ["O", 0.7221, 0.555, 0.8167], ["Al", 0.6655, 0.6556, 0.9457], ["O", 0.8264, 0.4407, 0.9121], ["O", 0.1012, 0.574, 0.7409], ["O", 0.162, 0.326, 0.638], ["Al", 0.8757, 0.1729, 0.7701], ["O", 0.7297, 0.8288, 0.634], ["Al", 0.8812, 0.2781, 0.8345], ["O", 0.3061, 0.1536, 0.636], ["O", 0.6947, 0.314, 0.9623], ["O", 0.0448, 0.5485, 0.8444], ["Al", 0.1073, 0.7467, 0.6599], ["O", 0.0134, 0.5766, 0.6393], ["Al", 0.4333, 0.5916, 0.6615], ["O", 0.5023, 0.5265, 0.9613], ["O", 0.4755, 0.4123, 0.7322], ["Al", 0.3544, 0.0327, 0.6509], ["Al", 0.6818, 0.1774, 0.652], ["Al", 0.4076, 0.1431, 0.8468], ["O", 0.776, 0.105, 0.9621], ["O", 0.3245, 0.2113, 0.8685], ["O", 0.7966, 0.8588, 0.7963], ["O", 0.1598, 0.361, 0.7555], ["O", 0.9737, 0.731, 0.8153], ["O", 0.3811, 0.0429, 0.6862], ["Al", 0.4167, 0.9072, 0.8211], ["Al", 0.7809, 0.312, 0.7113], ["O", 0.9897, 0.5262, 0.9614], ["Al", 0.5134, 0.0351, 0.8862], ["O", 0.8927, 0.4217, 0.6833], ["O", 0.5407, 0.8937, 0.7036], ["O", 0.2803, 0.1016, 0.9677], ["O", 0.1789, 0.4068, 0.8667], ["Al", 0.8217, 0.7129, 0.7969], ["O", 0.0096, 0.0434, 0.6351], ["O", 0.1219, 0.5892, 0.9065], ["O", 0.8355, 0.7002, 0.7605], ["O", 0.3247, 0.1621, 0.7541], ["O", 0.8455, 0.0126, 0.908], ["O", 0.543, 0.121, 0.7381], ["O", 0.3298, 0.6361, 0.6399], ["O", 0.388, 0.0435, 0.9097], ["O", 0.4787, 0.0224, 0.9614], ["Al", 0.7222, 0.9471, 0.8153], ["O", 0.4174, 0.9867, 0.8535], ["O", 0.6875, 0.3869, 0.7243], ["O", 0.7135, 0.8254, 0.9604], ["O", 0.4401, 0.0247, 0.7948], ["O", 0.7472, 0.5748, 0.6808], ["O", 0.7954, 0.3734, 0.8217], ["O", 0.6716, 0.1652, 0.6887], ["Al", 0.5188, 0.757, 0.8567], ["Tm", 0.3269, 0.3838, 0.8443], ["Al", 0.1885, 0.7184, 0.7213], ["Al", 0.1736, 0.152, 0.9473], ["Al", 0.8421, 0.9946, 0.6488], ["Al", 0.8958, 0.5603, 0.8318], ["O", 0.8022, 0.0915, 0.8425], ["O", 0.1529, 0.1372, 0.6867], ["Al", 0.83, 0.503, 0.6581], ["Al", 0.9689, 0.5141, 0.8826], ["O", 0.7221, 0.7992, 0.7311], ["O", 0.3226, 0.2831, 0.9248], ["Tm", 0.7084, 0.6463, 0.8687], ["O", 0.0265, 0.8318, 0.6737], ["O", 0.2448, 0.0296, 0.8267], ["O", 0.9738, 0.2815, 0.8013], ["O", 0.467, 0.2796, 0.8208], ["Al", 0.6473, 0.1424, 0.9486], ["Al", 0.5051, 0.0277, 0.7061], ["O", 0.6848, 0.6513, 0.9105], ["Al", 0.6685, 0.8512, 0.7016], ["O", 0.8811, 0.329, 0.8714], ["O", 0.5378, 0.8472, 0.8227], ["Tm", 0.6861, 0.5813, 0.724]]}, "structure_after_r2scan": {"lattice_angstrom": [[9.567, 5.524, 0.0], [-9.567, 5.524, 0.0], [0.0, 0.0, 46.889]], "sites_fractional": [["Ga", 0.0039, 0.5178, 0.6001], ["Ga", 0.1772, 0.8415, 0.5971], ["Ga", 0.0047, 0.0061, 0.5964], ["Ga", 0.169, 0.3401, 0.599], ["Ga", 0.3367, 0.6673, 0.6016], ["Ga", 0.3353, 0.1731, 0.5966], ["Ga", 0.5044, 0.5067, 0.5988], ["Ga", 0.673, 0.8333, 0.5968], ["Ga", 0.5056, 0.0087, 0.5972], ["Ga", 0.676, 0.3412, 0.5982], ["Ga", 0.8342, 0.6682, 0.5956], ["Ga", 0.8351, 0.1692, 0.5974], ["N", 0.1747, 0.6729, 0.5851], ["N", 0.3396, 0.0086, 0.5834], ["N", 0.1698, 0.1741, 0.5836], ["N", 0.3362, 0.5031, 0.5849], ["N", 0.5037, 0.8373, 0.5867], ["N", 0.5063, 0.3392, 0.5859], ["N", 0.6679, 0.6682, 0.5825], ["N", 0.8371, 0.005, 0.5835], ["N", 0.6722, 0.1729, 0.5838], ["N", 0.8387, 0.5038, 0.583], ["N", 0.0061, 0.8383, 0.5851], ["N", 0.0011, 0.3433, 0.587], ["Ga", 0.1679, 0.6666, 0.5435], ["Ga", 0.3342, 0.0011, 0.5424], ["Ga", 0.1672, 0.1683, 0.5425], ["Ga", 0.3338, 0.5006, 0.5436], ["Ga", 0.4996, 0.8329, 0.5439], ["Ga", 0.5014, 0.3349, 0.5435], ["Ga", 0.6662, 0.6663, 0.5421], ["Ga", 0.8335, 0.0006, 0.5424], ["Ga", 0.6675, 0.1677, 0.5427], ["Ga", 0.8344, 0.4998, 0.5424], ["Ga", 0.0009, 0.8339, 0.543], ["Ga", 0.0003, 0.3354, 0.5441], ["N", 0.0, 0.5, 0.5293], ["N", 0.1667, 0.8333, 0.5293], ["N", 0.0, 0.0, 0.5293], ["N", 0.1667, 0.3333, 0.5293], ["N", 0.3333, 0.6667, 0.5293], ["N", 0.3333, 0.1667, 0.5293], ["N", 0.5, 0.5, 0.5293], ["N", 0.6667, 0.8333, 0.5293], ["N", 0.5, 0.0, 0.5293], ["N", 0.6667, 0.3333, 0.5293], ["N", 0.8333, 0.6667, 0.5293], ["N", 0.8333, 0.1667, 0.5293], ["Ga", 0.0, 0.5, 0.4876], ["Ga", 0.1667, 0.8333, 0.4876], ["Ga", 0.0, 0.0, 0.4876], ["Ga", 0.1667, 0.3333, 0.4876], ["Ga", 0.3333, 0.6667, 0.4876], ["Ga", 0.3333, 0.1667, 0.4876], ["Ga", 0.5, 0.5, 0.4876], ["Ga", 0.6667, 0.8333, 0.4876], ["Ga", 0.5, 0.0, 0.4876], ["Ga", 0.6667, 0.3333, 0.4876], ["Ga", 0.8333, 0.6667, 0.4876], ["Ga", 0.8333, 0.1667, 0.4876], ["N", 0.1667, 0.6667, 0.4739], ["N", 0.3333, 1.0, 0.4739], ["N", 0.1667, 0.1667, 0.4739], ["N", 0.3333, 0.5, 0.4739], ["N", 0.5, 0.8333, 0.4739], ["N", 0.5, 0.3333, 0.4739], ["N", 0.6667, 0.6667, 0.4739], ["N", 0.8333, 1.0, 0.4739], ["N", 0.6667, 0.1667, 0.4739], ["N", 0.8333, 0.5, 0.4739], ["N", 0.0, 0.8333, 0.4739], ["N", 1.0, 0.3333, 0.4739], ["Ga", 0.1667, 0.6667, 0.4322], ["Ga", 0.3333, 1.0, 0.4322], ["Ga", 0.1667, 0.1667, 0.4322], ["Ga", 0.3333, 0.5, 0.4322], ["Ga", 0.5, 0.8333, 0.4322], ["Ga", 0.5, 0.3333, 0.4322], ["Ga", 0.6667, 0.6667, 0.4322], ["Ga", 0.8333, 1.0, 0.4322], ["Ga", 0.6667, 0.1667, 0.4322], ["Ga", 0.8333, 0.5, 0.4322], ["Ga", 0.0, 0.8333, 0.4322], ["Ga", 1.0, 0.3333, 0.4322], ["N", 0.0, 0.5, 0.4186], ["N", 0.1667, 0.8333, 0.4186], ["N", 0.0, 0.0, 0.4186], ["N", 0.1667, 0.3333, 0.4186], ["N", 0.3333, 0.6667, 0.4186], ["N", 0.3333, 0.1667, 0.4186], ["N", 0.5, 0.5, 0.4186], ["N", 0.6667, 0.8333, 0.4186], ["N", 0.5, 0.0, 0.4186], ["N", 0.6667, 0.3333, 0.4186], ["N", 0.8333, 0.6667, 0.4186], ["N", 0.8333, 0.1667, 0.4186], ["Ga", 0.0, 0.5, 0.3768], ["Ga", 0.1667, 0.8333, 0.3768], ["Ga", 0.0, 0.0, 0.3768], ["Ga", 0.1667, 0.3333, 0.3768], ["Ga", 0.3333, 0.6667, 0.3768], ["Ga", 0.3333, 0.1667, 0.3768], ["Ga", 0.5, 0.5, 0.3768], ["Ga", 0.6667, 0.8333, 0.3768], ["Ga", 0.5, 0.0, 0.3768], ["Ga", 0.6667, 0.3333, 0.3768], ["Ga", 0.8333, 0.6667, 0.3768], ["Ga", 0.8333, 0.1667, 0.3768], ["N", 0.1667, 0.6667, 0.3632], ["N", 0.3333, 1.0, 0.3632], ["N", 0.1667, 0.1667, 0.3632], ["N", 0.3333, 0.5, 0.3632], ["N", 0.5, 0.8333, 0.3632], ["N", 0.5, 0.3333, 0.3632], ["N", 0.6667, 0.6667, 0.3632], ["N", 0.8333, 1.0, 0.3632], ["N", 0.6667, 0.1667, 0.3632], ["N", 0.8333, 0.5, 0.3632], ["N", 0.0, 0.8333, 0.3632], ["N", 1.0, 0.3333, 0.3632], ["H", 0.3333, 1.0, 0.3414], ["H", 0.1667, 0.1667, 0.3414], ["H", 0.3333, 0.5, 0.3414], ["H", 0.5, 0.8333, 0.3414], ["H", 0.6667, 0.6667, 0.3414], ["H", 0.6667, 0.1667, 0.3414], ["H", 0.8333, 0.5, 0.3414], ["H", 0.0, 0.8333, 0.3414], ["H", 1.0, 0.3333, 0.3414], ["Ga", 0.998, 0.4987, 0.0007], ["Ga", 0.166, 0.8274, 0.9983], ["Ga", 0.9979, 0.0016, 0.0001], ["Ga", 0.1664, 0.3313, 0.0003], ["Ga", 0.3244, 0.657, 0.9992], ["Ga", 0.327, 0.1575, 0.004], ["Ga", 0.495, 0.4975, 0.0006], ["Ga", 0.667, 0.8293, 0.9995], ["Ga", 0.491, 0.9937, 0.0002], ["Ga", 0.6634, 0.3261, 0.0017], ["Ga", 0.8272, 0.6584, 0.0003], ["Ga", 0.8258, 0.1571, 0.0004], ["N", 0.1618, 0.6639, 0.0145], ["N", 0.3271, 0.9892, 0.0155], ["N", 0.1618, 0.164, 0.0156], ["N", 0.3307, 0.4964, 0.0148], ["N", 0.4968, 0.8271, 0.0115], ["N", 0.4972, 0.3297, 0.0132], ["N", 0.6639, 0.6628, 0.0141], ["N", 0.8295, 0.9946, 0.0145], ["N", 0.6609, 0.159, 0.0145], ["N", 0.8295, 0.4945, 0.0145], ["N", 0.9974, 0.8299, 0.011], ["N", 0.9947, 0.3281, 0.012], ["Ga", 0.1665, 0.6671, 0.0554], ["Ga", 0.3324, 0.9975, 0.0561], ["Ga", 0.1654, 0.1666, 0.0561], ["Ga", 0.3329, 0.4998, 0.0556], ["Ga", 0.4995, 0.8322, 0.0543], ["Ga", 0.5, 0.3337, 0.0554], ["Ga", 0.6664, 0.6666, 0.0554], ["Ga", 0.8329, 0.9992, 0.0556], ["Ga", 0.6659, 0.1653, 0.0557], ["Ga", 0.8333, 0.4997, 0.0557], ["Ga", 0.0005, 0.8333, 0.0543], ["Ga", 0.9995, 0.3327, 0.0547], ["N", 0.0, 0.5, 0.069], ["N", 0.1667, 0.8333, 0.069], ["N", 0.0, 0.0, 0.069], ["N", 0.1667, 0.3333, 0.069], ["N", 0.3333, 0.6667, 0.069], ["N", 0.3333, 0.1667, 0.069], ["N", 0.5, 0.5, 0.069], ["N", 0.6667, 0.8333, 0.069], ["N", 0.5, 0.0, 0.069], ["N", 0.6667, 0.3333, 0.069], ["N", 0.8333, 0.6667, 0.069], ["N", 0.8333, 0.1667, 0.069], ["Ga", 0.0, 0.5, 0.1108], ["Ga", 0.1667, 0.8333, 0.1108], ["Ga", 0.0, 0.0, 0.1108], ["Ga", 0.1667, 0.3333, 0.1108], ["Ga", 0.3333, 0.6667, 0.1108], ["Ga", 0.3333, 0.1667, 0.1108], ["Ga", 0.5, 0.5, 0.1108], ["Ga", 0.6667, 0.8333, 0.1108], ["Ga", 0.5, 0.0, 0.1108], ["Ga", 0.6667, 0.3333, 0.1108], ["Ga", 0.8333, 0.6667, 0.1108], ["Ga", 0.8333, 0.1667, 0.1108], ["N", 0.1667, 0.6667, 0.1244], ["N", 0.3333, 1.0, 0.1244], ["N", 0.1667, 0.1667, 0.1244], ["N", 0.3333, 0.5, 0.1244], ["N", 0.5, 0.8333, 0.1244], ["N", 0.5, 0.3333, 0.1244], ["N", 0.6667, 0.6667, 0.1244], ["N", 0.8333, 1.0, 0.1244], ["N", 0.6667, 0.1667, 0.1244], ["N", 0.8333, 0.5, 0.1244], ["N", 0.0, 0.8333, 0.1244], ["N", 1.0, 0.3333, 0.1244], ["Ga", 0.1667, 0.6667, 0.1662], ["Ga", 0.3333, 1.0, 0.1662], ["Ga", 0.1667, 0.1667, 0.1662], ["Ga", 0.3333, 0.5, 0.1662], ["Ga", 0.5, 0.8333, 0.1662], ["Ga", 0.5, 0.3333, 0.1662], ["Ga", 0.6667, 0.6667, 0.1662], ["Ga", 0.8333, 1.0, 0.1662], ["Ga", 0.6667, 0.1667, 0.1662], ["Ga", 0.8333, 0.5, 0.1662], ["Ga", 0.0, 0.8333, 0.1662], ["Ga", 1.0, 0.3333, 0.1662], ["N", 0.0, 0.5, 0.1798], ["N", 0.1667, 0.8333, 0.1798], ["N", 0.0, 0.0, 0.1798], ["N", 0.1667, 0.3333, 0.1798], ["N", 0.3333, 0.6667, 0.1798], ["N", 0.3333, 0.1667, 0.1798], ["N", 0.5, 0.5, 0.1798], ["N", 0.6667, 0.8333, 0.1798], ["N", 0.5, 0.0, 0.1798], ["N", 0.6667, 0.3333, 0.1798], ["N", 0.8333, 0.6667, 0.1798], ["N", 0.8333, 0.1667, 0.1798], ["Ga", 0.0, 0.5, 0.2216], ["Ga", 0.1667, 0.8333, 0.2216], ["Ga", 0.0, 0.0, 0.2216], ["Ga", 0.1667, 0.3333, 0.2216], ["Ga", 0.3333, 0.6667, 0.2216], ["Ga", 0.3333, 0.1667, 0.2216], ["Ga", 0.5, 0.5, 0.2216], ["Ga", 0.6667, 0.8333, 0.2216], ["Ga", 0.5, 0.0, 0.2216], ["Ga", 0.6667, 0.3333, 0.2216], ["Ga", 0.8333, 0.6667, 0.2216], ["Ga", 0.8333, 0.1667, 0.2216], ["N", 0.1667, 0.6667, 0.2352], ["N", 0.3333, 1.0, 0.2352], ["N", 0.1667, 0.1667, 0.2352], ["N", 0.3333, 0.5, 0.2352], ["N", 0.5, 0.8333, 0.2352], ["N", 0.5, 0.3333, 0.2352], ["N", 0.6667, 0.6667, 0.2352], ["N", 0.8333, 1.0, 0.2352], ["N", 0.6667, 0.1667, 0.2352], ["N", 0.8333, 0.5, 0.2352], ["N", 0.0, 0.8333, 0.2352], ["N", 1.0, 0.3333, 0.2352], ["H", 0.3333, 1.0, 0.257], ["H", 0.1667, 0.1667, 0.257], ["H", 0.3333, 0.5, 0.257], ["H", 0.5, 0.8333, 0.257], ["H", 0.6667, 0.6667, 0.257], ["H", 0.6667, 0.1667, 0.257], ["H", 0.8333, 0.5, 0.257], ["H", 0.0, 0.8333, 0.257], ["H", 1.0, 0.3333, 0.257], ["O", 0.5725, 0.2168, 0.8691], ["O", 0.1954, 0.3194, 0.9624], ["O", 0.255, 0.88, 0.7338], ["O", 0.1907, 0.811, 0.9575], ["O", 0.9175, 0.0626, 0.7572], ["O", 0.7939, 0.122, 0.6373], ["O", 0.7147, 0.8346, 0.8544], ["Al", 0.6923, 0.6593, 0.6545], ["Al", 0.2057, 0.6154, 0.8318], ["O", 0.2397, 0.5009, 0.8131], ["Al", 0.2928, 0.9853, 0.9429], ["O", 0.6569, 0.1413, 0.9116], ["Al", 0.8171, 0.4783, 0.9471], ["O", 0.2115, 0.2488, 0.8052], ["O", 0.1715, 0.682, 0.6858], ["O", 0.8037, 0.6243, 0.6326], ["Al", 0.2453, 0.5503, 0.8889], ["O", 0.2328, 0.7712, 0.8143], ["O", 0.3205, 0.6835, 0.8617], ["Al", 0.1438, 0.3503, 0.7932], ["Al", 0.2693, 0.1328, 0.7952], ["Al", 0.862, 0.8851, 0.7541], ["Al", 0.1661, 0.179, 0.6512], ["Al", 0.6291, 0.3678, 0.8092], ["O", 0.5131, 0.0639, 0.6353], ["Tm", 0.1182, 0.4692, 0.67], ["O", 0.6974, 0.0683, 0.7868], ["Al", 0.5727, 0.1143, 0.7743], ["O", 0.6051, 0.2923, 0.776], ["O", 0.0667, 0.3403, 0.7047], ["O", 0.3132, 0.4751, 0.686], ["O", 0.5901, 0.6974, 0.6799], ["O", 0.8411, 0.9562, 0.685], ["O", 0.2262, 0.8679, 0.6356], ["Al", 0.7505, 0.9822, 0.876], ["Al", 0.83, 0.9952, 0.9436], ["Al", 0.1506, 0.6361, 0.944], ["Al", 0.1365, 0.862, 0.8112], ["Al", 0.7228, 0.29, 0.8897], ["O", 0.7195, 0.3414, 0.6369], ["O", 0.5657, 0.9083, 0.8819], ["O", 0.7814, 0.6069, 0.9617], ["Tm", 0.2492, 0.3192, 0.7196], ["O", 0.8508, 0.5739, 0.8677], ["O", 0.1594, 0.022, 0.9224], ["Al", 0.0081, 0.958, 0.6937], ["Al", 0.2997, 0.1489, 0.9021], ["O", 0.4915, 0.5823, 0.8553], ["Al", 0.5119, 0.2785, 0.743], ["O", 0.3567, 0.5623, 0.9149], ["O", 0.2659, 0.6044, 0.9632], ["O", 0.5217, 0.5398, 0.6373], ["O", 0.1305, 0.9527, 0.7812], ["Al", 0.3403, 0.4434, 0.9396], ["Al", 0.186, 0.9789, 0.7461], ["Al", 0.0409, 0.4022, 0.7366], ["O", 0.8585, 0.2826, 0.7426], ["O", 0.0218, 0.9312, 0.7297], ["O", 0.9922, 0.0473, 0.9618], ["O", 0.7099, 0.5512, 0.8169], ["Al", 0.661, 0.6553, 0.9454], ["O", 0.8211, 0.4369, 0.9121], ["O", 0.0829, 0.5715, 0.7411], ["O", 0.1594, 0.3253, 0.6381], ["Al", 0.8626, 0.1689, 0.7701], ["O", 0.7267, 0.8289, 0.6341], ["Al", 0.8658, 0.271, 0.8341], ["O", 0.3022, 0.1529, 0.6362], ["O", 0.692, 0.3139, 0.9624], ["O", 0.0371, 0.5499, 0.8448], ["Al", 0.1038, 0.7474, 0.6603], ["O", 0.0101, 0.5777, 0.6392], ["Al", 0.4285, 0.5906, 0.6618], ["O", 0.4982, 0.5274, 0.9615], ["O", 0.4685, 0.4121, 0.7331], ["Al", 0.3513, 0.0326, 0.6512], ["Al", 0.6788, 0.1778, 0.6524], ["Al", 0.3985, 0.1392, 0.8465], ["O", 0.7722, 0.1045, 0.962], ["O", 0.3213, 0.2115, 0.8687], ["O", 0.7837, 0.8549, 0.7961], ["O", 0.1538, 0.3658, 0.7564], ["O", 0.9615, 0.7293, 0.8162], ["O", 0.3776, 0.044, 0.6863], ["Al", 0.4065, 0.906, 0.8213], ["Al", 0.7754, 0.3128, 0.7114], ["O", 0.9846, 0.5282, 0.9615], ["Al", 0.5071, 0.0339, 0.8859], ["O", 0.8869, 0.4213, 0.6832], ["O", 0.5344, 0.8931, 0.7028], ["O", 0.2753, 0.1009, 0.9678], ["O", 0.1713, 0.3975, 0.8699], ["Al", 0.8105, 0.7103, 0.7972], ["O", 0.0059, 0.0439, 0.6352], ["O", 0.1142, 0.5877, 0.9066], ["O", 0.827, 0.6987, 0.761], ["O", 0.3153, 0.1613, 0.7543], ["O", 0.8392, 0.0114, 0.9076], ["O", 0.531, 0.1157, 0.7383], ["O", 0.3259, 0.6356, 0.6399], ["O", 0.385, 0.0451, 0.91], ["O", 0.4765, 0.0235, 0.9616], ["Al", 0.7094, 0.9425, 0.8152], ["O", 0.4061, 0.9823, 0.854], ["O", 0.677, 0.3826, 0.7239], ["O", 0.7108, 0.8255, 0.9603], ["O", 0.4314, 0.0269, 0.7958], ["O", 0.7414, 0.573, 0.6809], ["O", 0.7848, 0.3703, 0.8214], ["O", 0.6673, 0.1649, 0.689], ["Al", 0.5076, 0.7542, 0.857], ["Tm", 0.3143, 0.3802, 0.8445], ["Al", 0.1743, 0.7161, 0.7218], ["Al", 0.1704, 0.1534, 0.947], ["Al", 0.8384, 0.994, 0.6491], ["Al", 0.8857, 0.5567, 0.8318], ["O", 0.7878, 0.086, 0.8424], ["O", 0.1459, 0.1358, 0.6871], ["Al", 0.8249, 0.5027, 0.6583], ["Al", 0.962, 0.5113, 0.8822], ["O", 0.7134, 0.7986, 0.7313], ["O", 0.3206, 0.2849, 0.9247], ["Tm", 0.6975, 0.6407, 0.868], ["O", 0.0223, 0.8324, 0.6738], ["O", 0.2331, 0.0269, 0.8276], ["O", 0.9603, 0.2766, 0.8013], ["O", 0.4541, 0.2741, 0.8201], ["Al", 0.6439, 0.1428, 0.948], ["Al", 0.5016, 0.0281, 0.7059], ["O", 0.6782, 0.6456, 0.9104], ["Al", 0.6621, 0.8505, 0.7017], ["O", 0.8738, 0.326, 0.8708], ["O", 0.5252, 0.8433, 0.8228], ["Tm", 0.6791, 0.5798, 0.7245]]}, "definitions": "The barrier for holes is the channel's valence edge less the insulator's, and that for electrons is the insulator's conduction edge less the channel's. By our own rule, the glass's valence edge passes over one filled level for every 20 anions, which in oxides usually puts it 0.2 to 0.7 eV under the highest, and with nitrogen can put it further. Its conduction edge passes over up to as many empty levels that are spread over fewer than ten atoms.", "run_times": ["r²SCAN and HSE06 on the channel's crystal in our DFT code (4 atoms): 11 s on 16 vCPUs (Intel Xeon).", "melt, quench and vibrations of the glass with PET-MAD, 6 runs (120 atoms): 2,430 to 3,063 s each on 4 vCPUs (AMD EPYC).", "r²SCAN relaxation of the glass in our DFT code, 6 runs (120 atoms): 122 to 1,299 s each on 16 vCPUs (AMD EPYC, Intel Xeon).", "levels of the glass in our DFT code, once with HSE06 and twice with dielectric-dependent PBE0, 6 runs (120 atoms): 154 to 300 s each on 16 vCPUs (AMD EPYC, Intel Xeon).", "melt and quench of the insulator on the channel with PET-MAD, 10 runs (302 atoms): 809 to 3,175 s each on 16 vCPUs (AMD EPYC, Intel Xeon).", "r²SCAN relaxation of the stack in our DFT code, 10 runs (392 atoms): 352 to 1,225 s each on 16 vCPUs (AMD EPYC, Intel Xeon)."]}